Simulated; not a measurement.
{"material": "amorphous SiO₂/largely crystalline HfO₂ with an oxide layer of 50% Ra and 50% Zr", "family": "dipole layers between amorphous silica and largely crystalline hafnia", "design": {"dopant": "Zr", "codopant": "Ra", "share": 50}, "added_cations_1e14_per_cm2": {"Ra": 3.63, "Zr": 3.63}, "method": "Learned potentials made this structure. NEP89 quenched the two films, and PET-MAD relaxed them, and then, with every mass set to 25 u, melted the middle of the stack at 5000 K, held it at 3200 K for 4.5 ps, cooled it to 1400 K in 9 ps and then to 100 K, and relaxed it. r²SCAN at 500 eV (PAW, Γ point, dipole correction) then relaxed it for up to 12 steps, towards 0.12 eV/Å. Atoms tagged 0 stayed where the potentials put them, and those tagged 2 moved as one body. The undoped stacks' and crystalline oxides' values were calculated beforehand in the DFT code, with the same PAW files. A threshold shift is the vacuum step of a blank, which is the same stack with a layer of HfO₂, less this stack's.", "check_against_measurements": "This method missed its check: for six elements, differences between mean shifts were 0.32 V off, where 0.25 was allowed and predicting no change gives 0.44. That supports a large change's direction, and not its size. The other quantities are unchecked. No measured shift was compared for Ra. No measured shift was compared for Zr.", "limits": "There is no silicon channel, gate metal or fixed charge, and the layer was put at the interface by hand. The potentials have no explicit long-range electrostatics. PET-MAD's energies favour large dipoles more than r²SCAN's do, so it probably exaggerates differences between layers. The slab's free faces can set its gap. The melt's height is fixed by an assumed volume for each oxide, which the added thickness mostly repeats.", "note": "This is one small glass. Its step scatters from glass to glass by 0.6 to 1.2 V, depending on the layer, so only the mean of many is a prediction. A state's shares are as the DFT code divides it among the atoms, and another division would give other shares.", "zero_of_the_shifts": "The blank only adds HfO₂ to HfO₂, which should shift nothing, yet its vacuum step lies 0.26 ± 0.05 V from that of the stack with no layer, for an unknown cause. So the zero of these shifts is unsure by about that much, and those from the blank were mostly more negative than the measured ones.", "threshold_shift_of_all_cells_V": {"mean": -0.737, "standard_error": 0.071, "cells": 128, "mean_from_the_stack_with_no_layer": -0.472}, "r2SCAN": {"vacuum_step_hafnia_less_silica_eV": -0.88, "slab_gap_eV": 3.796, "highest_filled_state_shares": {"O": 0.96, "Si": 0.0, "Hf": 0.02, "Zr": 0.01, "Ra": 0.02}, "lowest_empty_state_shares": {"O": 0.4, "Si": 0.0, "Hf": 0.6, "Zr": 0.0, "Ra": 0.0}, "threshold_shift_V": -0.81, "largest_force_left_eV_per_angstrom": 0.093, "dopants": {"Ra": {"effective_coordination_number": 5.73, "oxygen_bond_angstrom": 2.848, "share_of_its_oxygens_on_Si": 0.15, "share_of_its_oxygens_on_Hf": 0.85}, "Zr": {"effective_coordination_number": 4.76, "oxygen_bond_angstrom": 2.043, "share_of_its_oxygens_on_Si": 0.18, "share_of_its_oxygens_on_Hf": 0.71}}, "Si_O_Si_bridges": 45, "oxygens_on_one_Si": 6, "O_O_bonds": 0}, "structure_from_the_learned_potentials": {"cell_angstrom": [10.5, 10.5, 30.0], "elements": "O O O O O O O O O Si O O Si Si O Si Si Si O O O O O O O Si O O O O O Si O O O O O O O O O O Si Si Si O Si O O O Si O O O Si Si O O Si Si Si O Si O Si Si O O Si O Si Si O Hf O O O O O O O Hf Hf O O O Hf Hf O Hf O O O Hf Hf O Hf O O O Hf O O O O O O Hf O O O O Hf O O Hf O Hf Hf O O O O Hf O Hf O O O O O Hf O Hf Hf O Hf Hf O Hf O Hf O O O Zr O O Zr O Zr Ra Ra Ra O O O O O Ra O Zr O O", "tags": "10010001001010111010110111011000110111100011001000000010111011111011000022212112122111212112221111111212121121222111112212211211122222122122212211111111111111111111", "positions_angstrom": [[4.197, 3.015, 9.11], [7.977, 2.748, 6.985], [0.426, 9.484, 7.568], [0.209, 0.275, 11.951], [2.584, 2.646, 5.858], [4.185, 0.449, 6.319], [9.515, 9.741, 5.381], [1.624, 5.764, 9.982], [2.039, 4.202, 7.884], [7.746, 1.691, 8.181], [3.115, 4.075, 14.596], [6.371, 1.012, 7.724], [3.084, 1.787, 9.298], [0.568, 9.525, 5.941], [5.82, 3.996, 13.575], [5.079, 4.402, 9.426], [1.523, 6.137, 11.532], [9.56, 9.828, 8.356], [6.313, 10.219, 10.434], [1.297, 8.131, 5.444], [8.489, 6.266, 10.238], [4.029, 0.589, 9.761], [8.597, 4.931, 5.744], [9.156, 8.366, 12.027], [7.503, 2.053, 9.747], [2.61, 3.563, 13.157], [0.085, 3.268, 6.356], [8.116, 6.017, 12.824], [5.991, 7.082, 13.896], [8.351, 9.051, 7.6], [9.152, 0.88, 8.185], [5.559, 10.349, 6.977], [3.813, 2.802, 12.366], [10.479, 6.117, 11.984], [2.138, 6.81, 7.62], [2.638, 10.411, 11.994], [9.716, 9.474, 9.893], [6.27, 2.029, 11.972], [2.2, 4.966, 12.408], [9.245, 4.48, 8.328], [2.243, 1.184, 8.01], [7.773, 6.522, 7.695], [9.02, 6.751, 11.695], [3.142, 8.868, 11.955], [9.147, 3.828, 6.82], [1.614, 5.299, 5.561], [5.325, 3.334, 12.221], [8.038, 7.598, 5.358], [1.598, 0.23, 5.608], [6.657, 4.666, 8.955], [1.607, 3.85, 6.366], [4.051, 5.562, 8.878], [10.165, 6.702, 6.724], [6.602, 9.758, 5.837], [7.048, 1.055, 10.951], [1.216, 6.734, 6.285], [1.922, 1.932, 10.45], [3.712, 8.67, 13.43], [4.919, 9.771, 9.742], [2.69, 1.112, 6.441], [7.486, 6.58, 14.236], [2.039, 7.66, 11.8], [9.476, 9.863, 11.435], [4.183, 8.688, 10.706], [1.59, 1.133, 11.843], [8.066, 5.465, 8.875], [5.297, 4.425, 11.031], [8.298, 0.427, 11.751], [8.619, 6.443, 6.322], [5.19, 9.317, 8.209], [2.451, 5.576, 8.632], [8.099, 9.102, 5.988], [5.63, 3.875, 22.824], [4.16, 7.376, 24.212], [2.864, 2.129, 24.587], [3.296, 10.135, 19.561], [5.307, 9.126, 24.637], [9.045, 5.415, 20.376], [9.2, 2.619, 17.655], [8.159, 3.877, 22.634], [9.017, 2.37, 20.344], [6.746, 5.626, 23.115], [1.496, 2.129, 23.112], [6.36, 2.017, 21.059], [0.758, 4.05, 19.096], [1.07, 5.646, 21.083], [1.497, 9.128, 23.109], [2.073, 5.723, 19.245], [0.058, 2.126, 24.638], [4.745, 0.542, 20.646], [10.066, 9.312, 16.516], [2.865, 9.13, 24.584], [2.864, 5.632, 24.586], [4.16, 0.376, 24.214], [10.241, 3.862, 20.786], [5.848, 0.504, 18.948], [5.3, 3.78, 20.518], [0.553, 9.14, 20.997], [8.012, 0.274, 17.554], [3.982, 2.322, 20.077], [7.104, 9.254, 18.896], [2.91, 7.378, 22.627], [2.201, 8.616, 17.298], [5.305, 5.625, 24.637], [3.131, 7.56, 19.518], [8.114, 5.628, 24.591], [8.275, 0.042, 20.017], [7.628, 1.811, 19.011], [0.38, 3.878, 22.825], [5.818, 9.093, 20.936], [0.381, 7.378, 22.824], [0.058, 9.127, 24.637], [9.411, 7.377, 24.217], [8.436, 7.932, 19.551], [3.913, 5.234, 19.97], [4.958, 5.047, 15.138], [2.026, 5.285, 17.288], [1.62, 9.102, 19.132], [4.159, 3.875, 24.215], [8.16, 0.377, 22.632], [0.9, 2.096, 21.115], [8.116, 2.129, 24.592], [8.162, 7.376, 22.633], [10.084, 0.802, 16.978], [6.186, 5.682, 21.044], [6.747, 2.128, 23.117], [5.655, 7.562, 18.9], [6.837, 8.548, 16.932], [1.154, 2.03, 16.502], [2.91, 0.378, 22.628], [5.632, 0.378, 22.825], [9.413, 0.376, 24.216], [0.381, 0.377, 22.821], [1.495, 5.629, 23.111], [4.864, 7.173, 20.681], [5.307, 2.126, 24.642], [6.748, 9.127, 23.114], [10.075, 0.562, 20.751], [5.634, 7.376, 22.824], [9.41, 3.877, 24.218], [8.116, 9.13, 24.59], [9.843, 7.184, 20.697], [2.907, 3.878, 22.63], [0.057, 5.628, 24.639], [0.411, 0.27, 18.902], [4.157, 8.18, 17.535], [4.44, 9.739, 16.365], [6.511, 3.529, 18.972], [5.182, 8.763, 14.726], [0.566, 7.229, 19.08], [8.145, 9.541, 15.697], [3.817, 1.823, 17.319], [0.826, 7.23, 15.42], [8.464, 3.122, 14.266], [1.477, 2.345, 12.987], [4.411, 6.936, 16.015], [6.656, 9.947, 14.366], [5.228, 3.889, 16.548], [7.146, 5.394, 15.294], [7.668, 5.712, 17.905], [8.535, 7.66, 14.827], [0.531, 3.837, 17.071], [9.107, 0.853, 15.212], [9.98, 4.857, 15.833]]}, "structure_after_r2SCAN": {"cell_angstrom": [10.5, 10.5, 30.0], "elements": "O O O O O O O O O Si O O Si Si O Si Si Si O O O O O O O Si O O O O O Si O O O O O O O O O O Si Si Si O Si O O O Si O O O Si Si O O Si Si Si O Si O Si Si O O Si O Si Si O Hf O O O O O O O Hf Hf O O O Hf Hf O Hf O O O Hf Hf O Hf O O O Hf O O O O O O Hf O O O O Hf O O Hf O Hf Hf O O O O Hf O Hf O O O O O Hf O Hf Hf O Hf Hf O Hf O Hf O O O Zr O O Zr O Zr Ra Ra Ra O O O O O Ra O Zr O O", "tags": "10010001001010111010110111011000110111100011001000000010111011111011000022212112122111212112221111111212121121222111112212211211122222122122212211111111111111111111", "positions_angstrom": [[4.158, 3.008, 9.141], [7.977, 2.748, 6.985], [0.426, 9.484, 7.568], [0.266, 0.094, 12.009], [2.584, 2.646, 5.858], [4.185, 0.449, 6.319], [9.515, 9.741, 5.381], [1.664, 5.737, 10.008], [2.039, 4.202, 7.884], [7.746, 1.691, 8.181], [3.198, 3.955, 14.583], [6.371, 1.012, 7.724], [3.085, 1.738, 9.334], [0.568, 9.525, 5.941], [5.858, 3.775, 13.589], [5.074, 4.392, 9.444], [1.558, 6.078, 11.576], [9.56, 9.828, 8.356], [6.4, 10.162, 10.374], [1.297, 8.131, 5.444], [8.496, 6.238, 10.24], [4.08, 0.569, 9.767], [8.597, 4.931, 5.744], [9.038, 8.314, 12.012], [7.521, 2.049, 9.746], [2.638, 3.451, 13.162], [0.085, 3.268, 6.356], [8.124, 5.851, 12.802], [6.062, 6.652, 14.168], [8.351, 9.051, 7.6], [9.152, 0.88, 8.185], [5.559, 10.349, 6.977], [3.809, 2.742, 12.287], [10.51, 6.176, 11.968], [2.138, 6.81, 7.62], [2.716, 10.284, 12.078], [9.717, 9.462, 9.891], [6.231, 1.9, 11.93], [2.118, 4.827, 12.431], [9.245, 4.48, 8.328], [2.243, 1.184, 8.01], [7.773, 6.522, 7.695], [9.001, 6.683, 11.73], [3.292, 8.759, 12.031], [9.147, 3.828, 6.82], [1.614, 5.299, 5.561], [5.34, 3.236, 12.201], [8.038, 7.598, 5.358], [1.598, 0.23, 5.608], [6.657, 4.666, 8.955], [1.607, 3.85, 6.366], [4.051, 5.562, 8.878], [10.165, 6.702, 6.724], [6.602, 9.758, 5.837], [7.091, 1.006, 10.925], [1.216, 6.734, 6.285], [1.918, 1.772, 10.488], [4.005, 8.577, 13.44], [4.962, 9.744, 9.755], [2.69, 1.112, 6.441], [7.602, 6.151, 14.34], [2.218, 7.527, 11.895], [9.479, 9.785, 11.454], [4.259, 8.643, 10.708], [1.638, 0.979, 11.906], [8.066, 5.465, 8.875], [5.337, 4.371, 11.042], [8.352, 0.427, 11.752], [8.619, 6.443, 6.322], [5.19, 9.317, 8.209], [2.451, 5.576, 8.632], [8.099, 9.102, 5.988], [5.761, 2.908, 23.179], [4.291, 6.408, 24.566], [2.996, 1.162, 24.941], [3.59, 9.16, 19.768], [5.438, 8.158, 24.992], [9.287, 4.407, 20.597], [9.402, 1.798, 18.164], [8.291, 2.91, 22.989], [9.22, 1.407, 20.794], [6.878, 4.658, 23.47], [1.627, 1.161, 23.466], [6.569, 1.077, 21.401], [1.137, 3.054, 19.472], [1.261, 4.702, 21.421], [1.628, 8.16, 23.464], [2.294, 4.822, 19.564], [0.189, 1.158, 24.993], [4.956, -0.406, 20.944], [10.246, 8.605, 16.712], [2.997, 8.163, 24.939], [2.995, 4.664, 24.94], [4.291, -0.592, 24.569], [10.526, 2.888, 21.08], [6.064, -0.432, 19.286], [5.48, 2.834, 20.859], [0.748, 8.177, 21.363], [8.294, -0.588, 17.983], [4.159, 1.366, 20.511], [7.34, 8.339, 19.212], [3.041, 6.41, 22.982], [2.394, 7.766, 17.673], [5.436, 4.658, 24.992], [3.308, 6.643, 19.965], [8.246, 4.661, 24.946], [8.465, -0.922, 20.408], [7.837, 0.898, 19.426], [0.511, 2.911, 23.18], [6.036, 8.129, 21.304], [0.512, 6.41, 23.179], [0.19, 8.16, 24.992], [9.542, 6.41, 24.572], [8.628, 6.94, 19.79], [4.144, 4.274, 20.205], [5.096, 4.706, 15.255], [2.127, 4.432, 17.613], [1.836, 8.175, 19.514], [4.29, 2.907, 24.57], [8.291, -0.59, 22.987], [1.118, 1.113, 21.469], [8.248, 1.162, 24.947], [8.293, 6.409, 22.988], [10.316, -0.002, 17.346], [6.365, 4.717, 21.379], [6.879, 1.16, 23.472], [5.818, 6.735, 19.164], [6.88, 7.911, 17.203], [1.359, 1.249, 16.877], [3.041, -0.59, 22.983], [5.763, -0.59, 23.18], [9.544, -0.592, 24.57], [0.512, -0.59, 23.176], [1.626, 4.661, 23.466], [5.084, 6.248, 20.944], [5.438, 1.159, 24.996], [6.879, 8.159, 23.469], [10.261, -0.406, 21.108], [5.765, 6.409, 23.178], [9.541, 2.909, 24.573], [8.247, 8.162, 24.944], [10.009, 6.188, 20.962], [3.039, 2.91, 22.985], [0.188, 4.66, 24.994], [0.586, -0.686, 19.263], [4.388, 7.671, 17.837], [4.495, 9.245, 16.635], [6.561, 2.504, 19.224], [5.242, 8.352, 14.962], [0.774, 6.313, 19.4], [8.284, 8.917, 16.012], [4.123, 1.306, 17.652], [0.956, 6.396, 15.872], [8.362, 2.443, 14.55], [1.54, 2.191, 13.044], [4.474, 6.497, 16.217], [6.781, 9.479, 14.733], [5.412, 3.47, 16.622], [7.352, 4.896, 15.332], [7.662, 4.728, 18.092], [8.683, 7.174, 14.957], [0.617, 2.998, 17.459], [9.192, 0.263, 15.67], [9.996, 4.032, 16.28]]}, "run_times": ["melt and quench of 2 cells with the learned potential PET-MAD, 64 runs (164 atoms): 1,951 to 5,797 s each on 4 vCPUs (AMD EPYC, Intel Xeon).", "r²SCAN relaxation, 128 runs (164 atoms): 260 to 1,866 s each on 16 vCPUs (AMD EPYC, Intel Xeon).", "HSE06 single point, 4 runs (164 atoms): 632 to 1,075 s each on 16 vCPUs (AMD EPYC, Intel Xeon)."]}